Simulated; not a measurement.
{"formula": "Ca3Mn2Ge3O12", "space_group": "I4_1/a", "property": "lattice thermal conductivity", "of": {"temperature_K": 600}, "method": {"name": "the phonons' Boltzmann equation with three-phonon, four-phonon and isotope scattering but none by spins, and wave-like tunnelling between branches, on forces from r²SCAN+U", "program": "The DFT code, phono3py 4.13 and FourPhonon 1.3, with our own scripts for the force constants", "known_error": "In our test of r²SCAN near 300 K on 7 crystals with such strongly damped phonons, it was typically a factor of 1.4 from the measured value, and mostly too low. None of those was a metal or a magnet, or held hydrogen."}, "notes": ["The conductivity is a mean over directions, for the perfect lattice as it is at 0 K, whether or not that survives to this temperature.", "The force constants were fitted to the forces in 36 randomly displaced supercells, with Born charges found by perturbation theory with PBEsol+U, on the crystal as relaxed in that, with a U of 3.9 eV on Mn.", "The forces are those of the antiferromagnetic state that was calculated, at 0 K. Heat that the spins carry is left out, and so is their scattering of phonons. That scattering would lower the lattice's part, above all where the spins are disordered. In our test at 300 K, MnF₂, MnO and MnTe, and NiO and Fe₂O₃ with a U, came out at 0.7 to 1.4 times their measured conductivities, but Cr₂O₃ at 3.4 times.", "The strongest bonds set the cubic forces' share, which says little of a loosely held atom.", "The carriers' medians are weighted by the heat that each mode carries, and that of the free path needn't be the product of the other two. These medians follow whichever modes still carry the heat, so more scattering can raise them.", "Branches are counted from the lowest at each wavevector.", "The phonons' mesh has 250 wavevectors, and a listed mode's share of the heat is that of all its equivalent wavevectors together. The modes nearest Γ also stand for the longer waves that the mesh misses, so their shares, and those of the lowest frequencies, depend on the mesh.", "Tunnelling between branches is in the conductivity, and is left out of the shares of the heat and of the medians.", "An element's sites are numbered in the order in which the structure lists them.", "The heat capacity and the diffusivity too are the vibrations' alone.", "Wavevectors q are in the reciprocal axes of the conventional cell.", "The remaining notes are on the crystal's structure and ground state.", "In our tests on oxides, the gap in r²SCAN with a U missed measured ones by 0.5 eV on average, and was about as often too wide as too narrow.", "r²SCAN+U can choose the wrong magnetic order, or give one to a crystal that really has none."], "caution": "Some of these results are doubtful; see the notes after them.", "values": {"conductivity_W_per_m_K": 2.1, "conductivity_by_axis_W_per_m_K": {"a": 2.2, "b": 2.2, "c": 1.9}, "isotopically_pure_conductivity_W_per_m_K": 2.1, "conductivity_in_100_nm_grains_W_per_m_K": 1.9, "conductivity_by_axis_within_one_100_nm_grain_W_per_m_K": {"a": 2.0, "b": 2.0, "c": 1.8}, "frequency_below_which_heat_is_carried_in_100_nm_grains_cm-1": {"50%": 64, "90%": 225}, "percent_of_heat_by_the_lowest_three_branches_in_100_nm_grains": 53, "lattice_thermal_diffusivity_mm2_per_s": 0.65, "isochoric_heat_capacity_MJ_per_m3_K": 3.25, "heat_carriers": {"median_free_path_nm": 15, "median_speed_km_per_s": 3.6, "median_lifetime_ps": 3.7, "percent_of_heat_capacity_that_carries_half_the_heat": 0.22}, "frequency_below_which_heat_is_carried_cm-1": {"50%": 53, "90%": 200}, "percent_of_heat_by_frequency_cm-1": {"0 to 50": 45, "50 to 100": 29, "100 to 150": 12, "150 to 200": 5, "200 to 250": 3, "250 to 300": 2, "300 to 350": 1, "over 350": 4}, "percent_of_heat_by_branch": {"1": 16, "2": 27, "3": 19, "4": 3, "5": 4, "6": 3, "7 to 240": 27}, "modes_that_carry_the_most_heat": [{"branch": 2, "at": "q = (1/5, 0, 0)", "equivalent_wavevectors": 4, "frequency_cm-1": 21, "speed_km_per_s": 3.9, "lifetime_ps": 37, "percent_of_heat": 7.4}, {"branch": 3, "at": "q = (1/5, 0, 0)", "equivalent_wavevectors": 4, "frequency_cm-1": 37, "speed_km_per_s": 6.7, "lifetime_ps": 7.8, "percent_of_heat": 4.7}, {"branch": 1, "at": "q = (1/5, 0, 0)", "equivalent_wavevectors": 4, "frequency_cm-1": 20, "speed_km_per_s": 3.7, "lifetime_ps": 23, "percent_of_heat": 4.1}, {"branch": 3, "at": "q = (1/5, 0, 1/5)", "equivalent_wavevectors": 8, "frequency_cm-1": 52, "speed_km_per_s": 6.5, "lifetime_ps": 4.3, "percent_of_heat": 4.0}, {"branch": 3, "at": "q = (1/5, 1/5, 0)", "equivalent_wavevectors": 4, "frequency_cm-1": 54, "speed_km_per_s": 6.8, "lifetime_ps": 6.6, "percent_of_heat": 3.5}, {"branch": 3, "at": "q = (0, 0, 1/5)", "equivalent_wavevectors": 2, "frequency_cm-1": 37, "speed_km_per_s": 6.8, "lifetime_ps": 11, "percent_of_heat": 3.2}, {"branch": 2, "at": "q = (1/5, 0, 1/5)", "equivalent_wavevectors": 8, "frequency_cm-1": 29, "speed_km_per_s": 3.7, "lifetime_ps": 10, "percent_of_heat": 3.2}, {"branch": 1, "at": "q = (1/5, 0, 1/5)", "equivalent_wavevectors": 8, "frequency_cm-1": 28, "speed_km_per_s": 3.6, "lifetime_ps": 9.0, "percent_of_heat": 2.6}], "heat_capacity_weighted_anharmonic_linewidth_percent_of_frequency": 4.5, "cubic_forces_at_classical_thermal_displacements_percent_of_harmonic": 23, "four_phonon_percent_of_heat_carrying_phonons_scattering": 8, "tunnelling_percent_of_conductivity": 53}, "structure": {"origin_choice": 2, "cell": {"a": 12.323, "c": 12.368}, "sites": [["Ca", "8e", 0, 0.25, 0.3722], ["Ca", "16f", 0.1251, 0.0027, 0.7503], ["Mn", "8c", 0, 0, 0], ["Mn", "8d", 0, 0, 0.5], ["Ge", "4a", 0, 0.25, 0.125], ["Ge", "4b", 0, 0.25, 0.625], ["Ge", "16f", 0.1251, 0.4962, 0.7583], ["O", "16f", 0.0321, 0.4459, 0.8564], ["O", "16f", 0.0357, 0.0501, 0.3377], ["O", "16f", 0.0482, 0.1492, 0.0358], ["O", "16f", 0.0521, 0.3467, 0.5326], ["O", "16f", 0.1438, 0.0373, 0.5455], ["O", "16f", 0.1623, 0.4696, 0.0599]], "relaxed_in": "r²SCAN+U (U = 1.7 eV on Mn)", "starting_structure": "a measured one from the Crystallography Open Database"}, "ground_state": {"method": "r²SCAN+U", "program": "dft", "energy_above_hull_meV_per_atom": 0, "magnetic_order": "antiferromagnetic"}, "notes_on_the_results": {"notes": ["The conductivity would be 4% higher without four-phonon scattering, and unchanged in the relaxation-time approximation.", "Our own correction for the longest sound waves, which phono3py's mesh samples poorly, gives 8% of the conductivity.", "The grains' walls are taken to scatter every phonon. The conductivity in grains includes 1.1 W/(m K) of tunnelling, which was calculated again with the walls' scattering added to the modes' widths. The values by axis within one grain include tunnelling.", "Tunnelling isn't calculated again for the mean values without four-phonon scattering and with one isotope of each element, but is held at 1.1 W/(m K).", "By the fitted force constants, the lowest optical mode at Γ is 76 cm⁻¹, with 47% of its kinetic energy on O (22% on O4 and 11% on O2) and 43% on Ge (23% on Ge2 and 17% on Ge3); and the lowest mode of the waves that double the cell, at the zone-boundary point q = (0, 0, 1), is 55 cm⁻¹, moving the atoms mostly perpendicular to c, with 45% of its kinetic energy on Ge (22% on Ge3 and 16% on Ge2), 38% on O (14% on O4) and 10% on Mn. A mode can be low because its atoms are heavy, so these shares needn't show which atom is held most loosely.", "At 600 K its phonons are strongly damped. Heat then also shifts their frequencies, which is left out, and can change the value by a third or more.", "A separate calculation of its harmonic spectrum, by frozen waves, found no imaginary mode at its own wavevectors."]}, "run_times": {"this_property": ["Drawing of randomly displaced supercells: 10 s on 4 vCPUs (AMD EPYC).", "r²SCAN+U single point, 38 runs (spin-polarised): from 2.3 min (240 atoms, 4 k-points) to 29 min (240 atoms, 12 k-points) on 16 vCPUs, summing to 5.0 h.", "r²SCAN+U single point, 2 runs (400 atoms, 2×2×2 k-mesh, spin-polarised): 10 to 16 min each on 32 vCPUs (Intel Xeon).", "PBEsol+U single point, 3 runs (80 atoms, spin-polarised): from 42 s (16 k-points) to 73 s (45 k-points) on 16 vCPUs (Intel Xeon), summing to 2.7 min.", "PBEsol+U search for the lowest filling of the orbitals (80 atoms, 4 k-points, spin-polarised, light settings): 1.9 min on 4 vCPUs (Intel Xeon).", "PBEsol+U relaxation (80 atoms, 16 k-points, spin-polarised, 7 steps): 2.6 min on 16 vCPUs (Intel Xeon).", "PBEsol+U single point with band energies, 2 runs (80 atoms, 45 k-points, spin-polarised): 76 s (bands at 19 k-points) and 2.7 min (bands at 25 k-points) on 16 vCPUs (Intel Xeon).", "PBEsol+U DFPT permittivity and Born charges with their ground state (80 atoms, 3×3×3 k-mesh, further k-points of its own for the field's response, spin-polarised): 12 min on 16 vCPUs (Intel Xeon).", "phono3py and FourPhonon, phonon Boltzmann transport with three-phonon scattering and randomly sampled four-phonon processes, after a fit of force constants to given forces (80 atoms, 250 three-phonon q-points): 91 min on 32 vCPUs (Intel Xeon).", "Together these used 149 vCPU-hours."]}}